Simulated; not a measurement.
{"formula": "TlW2MoO8", "space_group": "P-3m1", "property": "refractive index and optical absorption", "method": {"name": "r²SCAN+U by independent particles, moved to HSE06's gap, without excitons, local fields, phonons or spin–orbit coupling", "program": "dft", "known_error": "We have no test on magnets, and in our tests on 54 other crystals with direct gaps over 1.2 eV, it missed the refractive index measured below the gap by 3% on average."}, "notes": ["Spin–orbit coupling, which is left out, may change the gap and this spectrum.", "The onsets share the error of HSE06's gap. In our one test on a magnet of a 4d or 5d metal HSE06's gap was about 2 eV wider than the measured one, and in 44 magnetic insulators of 3d metals it missed by 0.7 eV on average.", "The remaining notes are on the crystal's structure and ground state.", "The gap in r²SCAN+U may be too narrow, but a U on Mo or W can also open a gap in a crystal that is really a metal.", "r²SCAN+U can choose the wrong magnetic order, or give one to a crystal that really has none."], "caution": "Some of these results are doubtful; see the notes after them.", "values": {"refractive_index_at_long_wavelengths": 2.05, "electronic_permittivity": 4.19, "refractive_index_at_589_nm": 2.15, "refractive_index_at_589_nm_by_polarisation": {"across c": 2.16, "along c": 2.13}, "birefringence_at_long_wavelengths": 0.006, "birefringence_at_589_nm": 0.03, "abbe_number": 12, "onset_of_direct_absorption_at_1_per_μm_eV": 2.98, "onset_above_band_gap_eV": 0.28, "onset_of_direct_absorption_at_10_per_μm_eV": 3.22, "direct_absorption_at_589_nm_per_μm": 0, "efficiency_of_an_ideal_solar_cell_0.5_μm_thick_by_direct_absorption_percent": 4.3}, "structure": {"cell": {"a": 5.842, "c": 7.393}, "sites": [["Tl", "1a", 0, 0, 0], ["W", "2d", "1/3", "2/3", 0.2536], ["Mo", "1b", 0, 0, 0.5], ["O", "2d", "1/3", "2/3", 0.0179], ["O", "6i", 0.1658, 0.8342, 0.3313]], "relaxed_in": "r²SCAN+U (U = 3 eV on W and 2.7 eV on Mo)", "starting_structure": "a calculated one from the Alexandria database"}, "ground_state": {"method": "r²SCAN+U", "program": "dft", "energy_above_hull_meV_per_atom": 26, "magnetic_order": "antiferromagnetic"}, "notes_on_the_results": {"notes": ["Every transition is moved down by 0.32 eV, which makes the least direct gap 2.88 eV, as in HSE06. The band gap in HSE06 is 2.70 eV, and without phonons nothing is absorbed between the two.", "The transition across r²SCAN+U's least direct gap is forbidden or nearly so: its Kane energy 2|p|²/m is under 0.01 eV. The first transition at that point whose mean Kane energy is 1 eV or more lies 1.23 eV higher.", "Some polarisation reaches 1 per μm at 2.94 eV, and at 3.22 eV all of them do, a spread of 0.28 eV. By axis, it is first reached at 2.97 eV across c and 3.22 eV along c.", "Up to 10 eV, the mean ε₂, smoothed by 0.1 eV, has peaks of 2.3 at 3.8 eV and 6.5 at 5.8 eV.", "Sunlight (AM1.5G) offers 4.0 mA/cm² above the band gap of 2.70 eV, of which a film 500 nm thick on a mirror, with no reflection at its front, absorbs 2.0 by direct transitions. With only the radiative loss of a perfect absorber with that gap, a film's efficiency would be 4.3%.", "In a magnet one shift for all transitions is crude, and those within an ion's own shell, which colour many such crystals, are missing. Its magnetic order, with its orbitals, has less symmetry than the given structure, and so adds to any difference between polarisations. Domains, or warmth, would average that part out. With Tl, spin–orbit coupling could lower the edge by anything from almost nothing to about 1.2 eV, and no value from this spectrum is corrected for that. If p, d or f levels of Tl and W form a band edge, spin–orbit coupling mixes them, which can brighten a weak or forbidden transition, though not one that parity forbids, and can shrink the spread between polarisations.", "The order of its spins splits polarisations that the given structure makes alike, so the spread of the onsets is unsure, and the birefringence may owe something to that order.", "HSE06 can hold up moments and open a false gap in a compound of a 4d or 5d metal that is really a metal, as many ruthenates and molybdates are."]}, "run_times": {"this_property": ["HSE06 single point with band energies (24 atoms, 16 k-points, bands at 5 k-points, spin-polarised): 2.9 min on 16 vCPUs (Intel Xeon).", "PBEsol+U single point (24 atoms, 9 k-points, spin-polarised): 13 s on 4 vCPUs (Intel Xeon).", "HSE06 single point (24 atoms, 16 k-points, spin-polarised): 24 s on 16 vCPUs (AMD EPYC).", "r²SCAN+U single point with independent-particle optics (24 atoms, 144 k-points, 220 bands, k·p interpolation between the k-points, spin-polarised): 3.8 min on 16 vCPUs (Intel Xeon).", "r²SCAN+U single point with independent-particle optics (24 atoms, 144 k-points, 1 k-point for the optics, 72 empty bands, spin-polarised): 2.6 min on 16 vCPUs (Intel Xeon).", "Together these used 2.6 vCPU-hours."]}}